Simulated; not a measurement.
{"material": "amorphous La₂Si₂O₇ on monolayer WSe₂", "family": "amorphous insulators on monolayer channels", "design": {"channel": "WSe2", "host": "Si", "guest": "La", "share": 0.5, "nitrogen": 0}, "what": "one periodic stack of amorphous La₂Si₂O₇ and monolayer WSe₂, with two interfaces", "formula": "La22W12H8O81Se24Si22", "method": "A stack is periodic, with one perfect trigonal prismatic sheet of 12 formula units between the two faces of a film of the insulator. The film was melted and quenched alone by the learned potential PET-MAD, with every mass set to 25 u, and four hydrogens on each face, which extra anions balance (two H₂O in an oxide). Restraints kept it within 21 Å, the anions apart, and each hydrogen on an anion near its face. That potential, with D3's dispersion, laid the sheet on the film and set the stack's height. Then r²SCAN+rVV10 relaxed its atoms for up to about eight steps at Γ, and r²SCAN at one other k-point lined up the sheet and the film's middle by the potentials at their atoms. The insulator's edges are medians over 6 cells of the glass alone, which PET-MAD quenched and r²SCAN relaxed. They are from PBE0 with 1/ε∞ of exact exchange, in one snapshot of PET-MAD's zero-point and 300 K vibrations. The sheet is cut from the 2H crystal, as r²SCAN+rVV10 relaxes that. Its edges are the free sheet's in HSE06, each moved as spin–orbit coupling moves r²SCAN's. The code is our DFT code, but for the crystal, the spin–orbit shifts and the glass's ε∞, which are VASP's.", "check_against_measurements": {"summary": "This method failed its check, against 20 barriers for holes by photoemission on MoS₂ and WS₂ of one or more layers. A change of insulator was 1.31 eV off (root mean square), where 0.5 was allowed and predicting no change gives 1.28. The values were 1.0 eV off, and the worst, one each of TiO₂ and ZnO, 2.5 eV. Three changes of channel on silica were 0.95 eV off, against 0.57. Six conduction edges by internal photoemission were from 0.4 eV too low to 1.4 eV too high. These figures are from before hydrogen was tethered to the anions in the melt. The channel's gap, which the barrier for electrons subtracts, is unchecked, as are the density, the permittivity and the bonds.", "properties": {}}, "caveats": ["The barriers rest on the dipoles of the film's faces, which the potential and the assumed amount of hydrogen set, and the standard errors leave that out. The potential feels no long-range field, and nothing keeps a film unpolarised. So a stack's barriers are for the film's middle, between faces whose own can differ by 2 eV. An insulator that is grown on a sheet may meet it quite differently, and its screening of the sheet's gap isn't included.", "A stack has a gap if r²SCAN gives it over 0.3 eV at its one k-point. The others are averaged in, and the mean is unsound if they are the majority.", "By our own rule, a cell is partly crystallised if its cations' strongest Bragg peak is over half a perfect crystal's. Glassy ones have 0.15 to 0.4 of it, and some lie between.", "The hybrid's gaps of these glasses can miss those of real films by about 2 eV either way. Silica's is 9.9 eV against a measured 8.9 (Afanas'ev and Stesmans, 2000).", "The quick quench leaves defects in some films, such as molecules of water, or silicon with under four anions."], "against_photoemission": "This very pair wasn't compared. In the check's SiO₂ on multilayer WSe₂, the insulator's conduction edge over the channel's valence edge is 0.41 eV below one group's measured value. This design may miss by another amount.", "this_stack": {"electron_barrier_ev": 2.173, "hole_barrier_ev": 2.821, "r2scan_gap_at_one_k_point_ev": 2.21}, "mean_of_all_stacks": {"electron_barrier_ev": 2.345, "hole_barrier_ev": 2.643, "percent_with_a_gap": 100.0}, "partly_crystallised": false, "strongest_bragg_peak_of_the_cations": 0.204, "closest_pair_across_without_hydrogen": {"atoms": "Se–O", "angstrom": 2.98}, "hydrogens_on_no_anion": 0, "oxygens_with_two_or_more_hydrogens": 0, "silicons_with_under_four_anions": 0, "quench_ps": 14.4, "structure_from_learned_potential": {"lattice_angstrom": [[11.424, 0.0, 0.0], [-5.712, 9.894, 0.0], [0.0, 0.0, 24.988]], "sites_fractional": [["W", 0.1496, 0.6405, 0.0563], ["Se", 0.8145, 0.3073, 0.9901], ["Se", 0.8144, 0.3065, 0.1221], ["W", 0.3155, 0.9732, 0.0562], ["Se", 0.9829, 0.6405, 0.9909], ["Se", 0.9803, 0.6393, 0.1224], ["W", 0.148, 0.141, 0.0563], ["Se", 0.8138, 0.8043, 0.9891], ["Se", 0.8126, 0.805, 0.1211], ["W", 0.3144, 0.4731, 0.0554], ["Se", 0.9822, 0.1412, 0.9895], ["Se", 0.9801, 0.1394, 0.1223], ["W", 0.4808, 0.8064, 0.0554], ["Se", 0.1482, 0.4739, 0.9888], ["Se", 0.1486, 0.4732, 0.1225], ["W", 0.4785, 0.3042, 0.0558], ["Se", 0.1483, 0.9738, 0.9898], ["Se", 0.1477, 0.9734, 0.1226], ["W", 0.6453, 0.6378, 0.0553], ["Se", 0.3135, 0.3055, 0.9887], ["Se", 0.3137, 0.3071, 0.1226], ["W", 0.8146, 0.9732, 0.0551], ["Se", 0.4806, 0.6396, 0.9885], ["Se", 0.4807, 0.6398, 0.1221], ["W", 0.6472, 0.1392, 0.0558], ["Se", 0.3144, 0.8067, 0.9892], ["Se", 0.3156, 0.8069, 0.1229], ["W", 0.8133, 0.4729, 0.056], ["Se", 0.4804, 0.1388, 0.9893], ["Se", 0.4816, 0.1398, 0.1227], ["W", 0.981, 0.8063, 0.056], ["Se", 0.645, 0.4704, 0.9897], ["Se", 0.6453, 0.4712, 0.1212], ["W", 0.9823, 0.3073, 0.0559], ["Se", 0.6481, 0.9735, 0.9886], ["Se", 0.6485, 0.9729, 0.1218], ["O", 0.4242, 0.3318, 0.2532], ["O", 0.375, 0.3201, 0.6668], ["O", 0.5791, 0.2685, 0.4095], ["O", 0.8834, 0.7682, 0.6918], ["O", 0.0633, 0.6955, 0.2509], ["O", 0.6799, 0.137, 0.4588], ["O", 0.9855, 0.9028, 0.3371], ["O", 0.7861, 0.3941, 0.4755], ["O", 0.1511, 0.8615, 0.7002], ["O", 0.9956, 0.289, 0.5658], ["O", 0.0568, 0.5274, 0.6091], ["O", 0.3731, 0.7261, 0.6756], ["Si", 0.5889, 0.0658, 0.6475], ["Si", 0.569, 0.6157, 0.4757], ["O", 0.6293, 0.856, 0.3212], ["O", 0.6605, 0.9743, 0.653], ["O", 0.5579, 0.0686, 0.5843], ["O", 0.0112, 0.9144, 0.7759], ["O", 0.2322, 0.437, 0.6211], ["O", 0.1471, 0.9818, 0.4215], ["Si", 0.5735, 0.441, 0.278], ["La", 0.0962, 0.0749, 0.8605], ["Si", 0.0105, 0.1821, 0.7295], ["Si", 0.8763, 0.7746, 0.6248], ["O", 0.1766, 0.5097, 0.5231], ["Si", 0.8945, 0.8862, 0.7316], ["Si", 0.796, 0.2504, 0.7139], ["La", 0.2025, 0.8008, 0.3973], ["La", 0.0297, 0.254, 0.4665], ["O", 0.18, 0.1822, 0.4936], ["La", 0.5835, 0.7514, 0.6816], ["O", 0.2723, 0.4375, 0.4401], ["O", 0.1056, 0.6398, 0.8702], ["La", 0.1511, 0.4389, 0.8296], ["O", 0.6884, 0.5494, 0.2354], ["Si", 0.682, 0.004, 0.2956], ["O", 0.5488, 0.4693, 0.4853], ["La", 0.8232, 0.394, 0.3656], ["O", 0.9281, 0.3126, 0.8653], ["O", 0.2455, 0.3065, 0.8395], ["La", 0.4787, 0.1195, 0.3293], ["La", 0.2807, 0.0729, 0.6507], ["O", 0.006, 0.9128, 0.6033], ["Si", 0.0611, 0.7362, 0.8379], ["O", 0.9567, 0.649, 0.7905], ["O", 0.8611, 0.4059, 0.7306], ["O", 0.5175, 0.2011, 0.5084], ["O", 0.1734, 0.5821, 0.7498], ["Si", 0.4591, 0.7837, 0.8414], ["O", 0.8826, 0.6428, 0.6073], ["O", 0.7493, 0.7977, 0.6159], ["La", 0.765, 0.7306, 0.8483], ["O", 0.8779, 0.0098, 0.5131], ["O", 0.9866, 0.171, 0.7919], ["O", 0.9633, 0.0329, 0.7009], ["O", 0.6319, 0.5341, 0.802], ["O", 0.446, 0.6274, 0.5068], ["O", 0.8771, 0.8921, 0.4251], ["La", 0.8933, 0.0652, 0.6064], ["O", 0.2528, 0.3893, 0.3119], ["La", 0.1016, 0.9128, 0.2587], ["O", 0.7895, 0.5529, 0.8896], ["La", 0.4707, 0.0533, 0.7833], ["La", 0.7459, 0.4129, 0.8142], ["Si", 0.6444, 0.2593, 0.4653], ["Si", 0.3318, 0.6602, 0.7343], ["O", 0.2936, 0.6707, 0.4361], ["O", 0.1411, 0.1742, 0.622], ["O", 0.431, 0.7907, 0.7746], ["Si", 0.0263, 0.9885, 0.3912], ["O", 0.6416, 0.3604, 0.3039], ["Si", 0.4546, 0.052, 0.5379], ["O", 0.4724, 0.955, 0.3939], ["O", 0.3493, 0.2354, 0.3488], ["La", 0.0081, 0.2506, 0.3118], ["O", 0.8865, 0.9818, 0.8757], ["O", 0.7273, 0.1408, 0.329], ["O", 0.6028, 0.7942, 0.8534], ["Si", 0.0679, 0.6048, 0.299], ["La", 0.3792, 0.6012, 0.3538], ["O", 0.982, 0.4408, 0.2896], ["La", 0.3715, 0.2888, 0.4421], ["O", 0.5497, 0.5437, 0.3148], ["O", 0.7137, 0.7402, 0.4997], ["La", 0.0177, 0.6136, 0.6946], ["O", 0.4583, 0.0344, 0.6824], ["Si", 0.2938, 0.2752, 0.2956], ["O", 0.9199, 0.2254, 0.6931], ["O", 0.2656, 0.9444, 0.3187], ["O", 0.5424, 0.2701, 0.7721], ["La", 0.0977, 0.9607, 0.5151], ["O", 0.3084, 0.0147, 0.5605], ["O", 0.2001, 0.8604, 0.8061], ["Si", 0.2347, 0.3142, 0.6532], ["La", 0.4185, 0.3739, 0.7699], ["O", 0.2209, 0.6557, 0.322], ["O", 0.6389, 0.1992, 0.8642], ["O", 0.9909, 0.6266, 0.3529], ["La", 0.7531, 0.0626, 0.8477], ["O", 0.7157, 0.1479, 0.7624], ["O", 0.067, 0.7473, 0.4867], ["O", 0.2652, 0.085, 0.7553], ["O", 0.5686, 0.6478, 0.4122], ["O", 0.488, 0.933, 0.8582], ["O", 0.849, 0.8334, 0.2503], ["O", 0.0414, 0.1352, 0.3876], ["O", 0.752, 0.8453, 0.7563], ["O", 0.6534, 0.9072, 0.4504], ["O", 0.4518, 0.9425, 0.4957], ["O", 0.1651, 0.2942, 0.7145], ["O", 0.5551, 0.9959, 0.2585], ["La", 0.9446, 0.5663, 0.5316], ["O", 0.3291, 0.6486, 0.8633], ["Si", 0.7763, 0.8897, 0.4734], ["O", 0.1596, 0.1523, 0.2695], ["Si", 0.157, 0.9262, 0.7575], ["O", 0.0145, 0.821, 0.8746], ["Si", 0.5622, 0.9794, 0.4463], ["La", 0.7466, 0.7441, 0.3387], ["O", 0.8199, 0.0433, 0.2599], ["O", 0.9731, 0.3324, 0.3932], ["O", 0.3994, 0.5645, 0.7408], ["O", 0.7069, 0.2218, 0.66], ["Si", 0.1159, 0.4381, 0.5834], ["Si", 0.3, 0.5672, 0.4775], ["H", 0.8318, 0.9634, 0.2505], ["H", 0.7959, 0.7701, 0.2227], ["H", 0.7559, 0.5262, 0.2255], ["H", 0.4952, 0.911, 0.2415], ["H", 0.5838, 0.1706, 0.8961], ["H", 0.205, 0.6709, 0.8736], ["H", 0.8662, 0.5834, 0.9131], ["H", 0.9063, 0.3412, 0.8984]]}, "structure_after_r2scan": {"lattice_angstrom": [[11.424, 0.0, 0.0], [-5.712, 9.894, 0.0], [0.0, 0.0, 24.988]], "sites_fractional": [["W", 0.1354, 0.5837, 0.0604], ["Se", 0.8033, 0.2493, 0.994], ["Se", 0.8013, 0.25, 0.1277], ["W", 0.3031, 0.9158, 0.0602], ["Se", 0.9685, 0.5815, 0.9935], ["Se", 0.9667, 0.5822, 0.1269], ["W", 0.1356, 0.0846, 0.0602], ["Se", 0.8008, 0.7504, 0.9926], ["Se", 0.7998, 0.7481, 0.1245], ["W", 0.302, 0.4165, 0.0596], ["Se", 0.9704, 0.0864, 0.9937], ["Se", 0.9683, 0.0824, 0.1275], ["W", 0.4686, 0.7494, 0.0593], ["Se", 0.1346, 0.4168, 0.9933], ["Se", 0.1369, 0.4177, 0.1274], ["W", 0.4665, 0.2474, 0.0596], ["Se", 0.1366, 0.9173, 0.9935], ["Se", 0.1345, 0.9156, 0.1256], ["W", 0.6332, 0.5805, 0.0587], ["Se", 0.301, 0.2492, 0.9925], ["Se", 0.3019, 0.2502, 0.1269], ["W", 0.8024, 0.9178, 0.0594], ["Se", 0.4676, 0.5825, 0.9919], ["Se", 0.4691, 0.5828, 0.1263], ["W", 0.6353, 0.0832, 0.0603], ["Se", 0.3016, 0.7496, 0.993], ["Se", 0.3031, 0.7493, 0.1272], ["W", 0.8005, 0.4152, 0.0597], ["Se", 0.4682, 0.0814, 0.9931], ["Se", 0.4684, 0.083, 0.1272], ["W", 0.9673, 0.7483, 0.0591], ["Se", 0.6326, 0.4123, 0.9924], ["Se", 0.6323, 0.4135, 0.1257], ["W", 0.9694, 0.2507, 0.0612], ["Se", 0.6356, 0.918, 0.9925], ["Se", 0.6354, 0.9158, 0.1266], ["O", 0.4364, 0.3551, 0.2501], ["O", 0.3696, 0.3238, 0.668], ["O", 0.5872, 0.2887, 0.4072], ["O", 0.8842, 0.7779, 0.6903], ["O", 0.0734, 0.7184, 0.2477], ["O", 0.6865, 0.1564, 0.4569], ["O", 0.9965, 0.9236, 0.3369], ["O", 0.7948, 0.4129, 0.4735], ["O", 0.1483, 0.8625, 0.7018], ["O", 0.9995, 0.3075, 0.5651], ["O", 0.0628, 0.5445, 0.6091], ["O", 0.3726, 0.7337, 0.6743], ["Si", 0.5876, 0.0799, 0.6438], ["Si", 0.5769, 0.6346, 0.4727], ["O", 0.6412, 0.8806, 0.3205], ["O", 0.6583, 0.988, 0.6516], ["O", 0.5671, 0.0871, 0.5801], ["O", 0.0029, 0.9184, 0.7756], ["O", 0.2359, 0.4504, 0.6213], ["O", 0.1623, 0.0084, 0.4198], ["Si", 0.5863, 0.4664, 0.274], ["La", 0.0903, 0.0818, 0.8596], ["Si", 0.0067, 0.1904, 0.7295], ["Si", 0.8832, 0.7904, 0.6234], ["O", 0.1852, 0.5265, 0.5225], ["Si", 0.8903, 0.8944, 0.7299], ["Si", 0.7896, 0.2578, 0.7146], ["La", 0.2119, 0.8221, 0.3952], ["La", 0.0383, 0.276, 0.4652], ["O", 0.1831, 0.1996, 0.4927], ["La", 0.5824, 0.7629, 0.6772], ["O", 0.2803, 0.4558, 0.4386], ["O", 0.1071, 0.654, 0.8732], ["La", 0.1541, 0.452, 0.8285], ["O", 0.6996, 0.5681, 0.2293], ["Si", 0.6942, 0.0284, 0.2944], ["O", 0.5558, 0.4876, 0.4818], ["La", 0.8339, 0.4152, 0.3638], ["O", 0.9325, 0.3301, 0.8632], ["O", 0.2423, 0.3146, 0.8384], ["La", 0.4905, 0.1436, 0.3268], ["La", 0.2627, 0.073, 0.6476], ["O", 0.0198, 0.9254, 0.6038], ["Si", 0.0577, 0.7447, 0.8397], ["O", 0.9531, 0.6533, 0.7931], ["O", 0.8514, 0.4112, 0.734], ["O", 0.5237, 0.2212, 0.506], ["O", 0.1713, 0.5914, 0.7482], ["Si", 0.4582, 0.7967, 0.8396], ["O", 0.881, 0.6551, 0.6047], ["O", 0.7616, 0.8223, 0.6143], ["La", 0.7591, 0.7354, 0.8454], ["O", 0.8827, 0.0284, 0.5126], ["O", 0.9809, 0.1754, 0.7918], ["O", 0.9624, 0.0425, 0.7], ["O", 0.6312, 0.5365, 0.7993], ["O", 0.4549, 0.6473, 0.5041], ["O", 0.8897, 0.9174, 0.4247], ["La", 0.8936, 0.0827, 0.6052], ["O", 0.2659, 0.4152, 0.3081], ["La", 0.1115, 0.9363, 0.2582], ["O", 0.7773, 0.5618, 0.8939], ["La", 0.4563, 0.0469, 0.7755], ["La", 0.7392, 0.412, 0.821], ["Si", 0.6516, 0.279, 0.4632], ["Si", 0.3301, 0.6665, 0.7327], ["O", 0.2991, 0.6884, 0.4346], ["O", 0.1354, 0.1873, 0.622], ["O", 0.4268, 0.7978, 0.7732], ["Si", 0.0388, 0.0126, 0.39], ["O", 0.6541, 0.3875, 0.302], ["Si", 0.4599, 0.0713, 0.5351], ["O", 0.4818, 0.9755, 0.3905], ["O", 0.3619, 0.2611, 0.3461], ["La", 0.0205, 0.2748, 0.3095], ["O", 0.8815, 0.9877, 0.8758], ["O", 0.7393, 0.1662, 0.3273], ["O", 0.6017, 0.8077, 0.8517], ["Si", 0.0769, 0.6277, 0.2963], ["La", 0.39, 0.6258, 0.3507], ["O", 0.9927, 0.4636, 0.2869], ["La", 0.3758, 0.3049, 0.4404], ["O", 0.5631, 0.5722, 0.3091], ["O", 0.7213, 0.7595, 0.4971], ["La", 0.0092, 0.6171, 0.6958], ["O", 0.4522, 0.0453, 0.6762], ["Si", 0.3063, 0.2998, 0.2928], ["O", 0.9142, 0.2339, 0.6941], ["O", 0.2771, 0.9686, 0.3168], ["O", 0.5228, 0.2588, 0.7924], ["La", 0.0998, 0.9771, 0.5124], ["O", 0.3137, 0.0337, 0.5581], ["O", 0.1947, 0.8724, 0.8078], ["Si", 0.2329, 0.3251, 0.654], ["La", 0.4158, 0.3766, 0.7704], ["O", 0.2301, 0.6796, 0.3198], ["O", 0.6692, 0.2171, 0.882], ["O", 0.9989, 0.6495, 0.3498], ["La", 0.7515, 0.0738, 0.8477], ["O", 0.7044, 0.1526, 0.7618], ["O", 0.0694, 0.7661, 0.4838], ["O", 0.2564, 0.0909, 0.7519], ["O", 0.5785, 0.6685, 0.4093], ["O", 0.487, 0.9487, 0.8539], ["O", 0.8599, 0.8568, 0.2484], ["O", 0.0551, 0.1597, 0.3854], ["O", 0.7461, 0.8513, 0.7531], ["O", 0.6597, 0.9262, 0.4489], ["O", 0.4551, 0.9621, 0.492], ["O", 0.1608, 0.305, 0.7148], ["O", 0.5665, 0.0182, 0.2572], ["La", 0.9524, 0.5834, 0.5303], ["O", 0.3296, 0.6629, 0.8632], ["Si", 0.7835, 0.9099, 0.4718], ["O", 0.1714, 0.1766, 0.2671], ["Si", 0.1495, 0.9322, 0.7574], ["O", 0.0055, 0.826, 0.8756], ["Si", 0.5687, 0.9991, 0.4438], ["La", 0.758, 0.768, 0.3371], ["O", 0.8324, 0.066, 0.2593], ["O", 0.984, 0.3545, 0.3912], ["O", 0.3955, 0.57, 0.7411], ["O", 0.7029, 0.2346, 0.6603], ["Si", 0.122, 0.4553, 0.583], ["Si", 0.3074, 0.5855, 0.476], ["H", 0.8433, 0.9855, 0.2493], ["H", 0.8053, 0.791, 0.2216], ["H", 0.7718, 0.5488, 0.2235], ["H", 0.4989, 0.9292, 0.2457], ["H", 0.5759, 0.1614, 0.8922], ["H", 0.2065, 0.6839, 0.8747], ["H", 0.8606, 0.6069, 0.914], ["H", 0.9077, 0.3564, 0.8962]]}, "definitions": "The barrier for holes is the channel's valence edge less the insulator's, and that for electrons is the insulator's conduction edge less the channel's. By our own rule, the glass's valence edge passes over one filled level for every 20 anions, which in oxides usually puts it 0.2 to 0.7 eV under the highest, and with nitrogen can put it further. Its conduction edge passes over up to as many empty levels that are spread over fewer than ten atoms.", "run_times": ["r²SCAN and HSE06 on the channel in our DFT code, 2 runs (3 to 12 atoms): 24 to 45 s each on 16 vCPUs (AMD EPYC, Intel Xeon).", "melt, quench and vibrations of the glass with PET-MAD, 6 runs (99 atoms): 2,179 to 2,580 s each on 4 vCPUs (AMD EPYC).", "r²SCAN relaxation of the glass in our DFT code, 6 runs (99 atoms): 121 to 336 s each on 16 vCPUs (AMD EPYC, Intel Xeon).", "levels of the glass in our DFT code, once with HSE06 and twice with dielectric-dependent PBE0, 6 runs (99 atoms): 197 to 767 s each on 16 vCPUs (AMD EPYC, Intel Xeon).", "melt and quench of the film with PET-MAD, 16 runs (133 atoms): 1,903 to 3,085 s each on 4 vCPUs (AMD EPYC).", "relaxation of the sheet on the film with PET-MAD and D3, 16 runs (169 atoms): 377 to 664 s each on 4 vCPUs (AMD EPYC).", "r²SCAN+rVV10 relaxation of the stack in our DFT code, 16 runs (169 atoms): 89 to 166 s each on 16 vCPUs (AMD EPYC, Intel Xeon)."]}